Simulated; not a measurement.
{"formula": "Rb2Se2", "space_group": "P-62m", "property": "point defect", "of": {"defect": "S on Se's site", "site": ["Se", "2e", 0, 0, 0.3045]}, "method": {"name": "HSE06 supercell at one k-point, with the atoms held where r²SCAN+rVV10 left them after a search in PBEsol, and corrected for its size", "program": "VASP 6.6.1, with our DFT code for the band gap and the permittivities, and pydefect 0.10.1 for the correction"}, "notes": ["Charges from +2 to −2 were calculated, in a supercell of 48 atoms whose images lie 11.1 Å apart. There, at one mean-value k-point, away from Γ, VASP relaxed 16 defect structures with PBEsol, and then, with r²SCAN+rVV10, the best at each charge that the defect held. A relaxation stops, often at its first step in the second functional, once it is predicted to gain under 4 meV more in the first or 8 meV in the second, and that gain is counted. One that runs out of steps may have up to 50 meV left. The size correction (after Kumagai and Oba) uses a static permittivity of 4.7 to 6.8 by axis. Of two sites it is on the one that is lowest at a charge of 0, by 0.02 eV in PBEsol. Its other charges were started only there, and on another site its levels may differ.", "An electron that might trap itself beside it wasn't sought.", "The remaining notes are on the crystal's structure and ground state.", "A real form can lie above another if it is made at high pressure or temperature. DFT can also misrank two forms, as r²SCAN puts rutile above anatase, and hcp Co above bcc.", "The gap in r²SCAN+rVV10 is typically 20 to 30% too narrow, by our tests."], "caution": "Some of these results are doubtful; see the notes after them.", "values": {"stable_charges": null, "transition_levels": null}, "structure": {"cell": {"a": 9.272, "c": 6.145}, "sites": [["Rb", "3f", 0.3134, 0, 0], ["Rb", "3g", 0.6479, 0, 0.5], ["Se", "2e", 0, 0, 0.3045], ["Se", "4h", "1/3", "2/3", 0.1969]], "relaxed_in": "r²SCAN+rVV10", "starting_structure": "a calculated one from the Materials Project"}, "ground_state": {"method": "r²SCAN+rVV10", "program": "our DFT code", "energy_above_hull_meV_per_atom": 14, "magnetic_order": "none"}, "notes_on_the_results": {"notes": ["VASP then ran HSE06 on four of the defect's structures and on the perfect cell, with the atoms held. Those are the states that were stable in r²SCAN or might become so, and the hybrid hasn't tested any other charge. The valence-band top is the perfect cell's highest level, moved by r²SCAN's step from its k-point to the true top, and the gap of 1.9 eV is HSE06's by our DFT code.", "Its levels in HSE06 aren't settled, since not every run finished soundly.", "Counting from the valence-band top, the study from r²SCAN+rVV10's energies, in the same gap, has (+1/0) at 0.29 eV; (0/−2) at 1.84 eV. That study's energy at a charge of +1 isn't plain r²SCAN's, whose self-interaction tends to spread a carrier. The trapped hole's energy is taken from its orbital, as calculated in the same structure without that carrier. Not all of that study's levels are settled.", "These further numbers aren't settled. By HSE06's own states, at 0, −1 and −2, the charge is 0 throughout the gap.", "The remaining notes are on the crystal's structure and ground state.", "The crystal lies 14 meV per atom above another structure of this formula, one built by analogy with a form of RbTe, in space group Pbam."], "on_the_method": {"known_error": "This sort of defect wasn't checked systematically, but donors' levels deeper than 0.1 eV were 0.3 eV from measured ones on average, and anion vacancies' 0.5 eV."}}, "run_times": {"this_property": ["Our DFT code, r²SCAN single point, 2 runs (12 atoms): 17 s (36 k-points) and 27 s (96 k-points) on 4 vCPUs (AMD EPYC).", "Our DFT code, r²SCAN single point with band energies (12 atoms, 36 k-points, bands at 44 k-points): 20 s on 16 vCPUs (AMD EPYC).", "Our DFT code, r²SCAN single point with band energies, 2 runs (12 atoms, 36 k-points): 22 s (bands at 6 k-points) and 25 s (bands at 12 k-points) on 4 vCPUs (AMD EPYC).", "Our DFT code, HSE06 single point with band energies (12 atoms, 45 k-points, bands at 1 k-point): 81 s on 16 vCPUs (AMD EPYC).", "Our DFT code, r²SCAN single point with band energies (12 atoms, 80 k-points, bands at 4 k-points): 17 s on 4 vCPUs (AMD EPYC).", "Our DFT code, r²SCAN DFPT Γ-point phonons, permittivity and Born charges with their ground state (12 atoms, 45 k-points, further k-points of its own for the field's response): 79 s on 16 vCPUs (AMD EPYC).", "pydefect, finite-size charge corrections, 30 runs: 2 to 4 s each on 4 vCPUs, summing to 90 s.", "Its runs, timed or not, include those on the perfect crystal, and the semilocal search for the defect's structures."]}}